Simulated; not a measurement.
{"formula": "Ag4AuSn", "space_group": "Amm2", "property": "Mössbauer parameters", "of": {"nucleus": "197Au"}, "method": {"name": "r²SCAN", "program": "dft", "known_error": "Those of linear gold(I) were 11 to 38% too small, and those of square-planar gold(III) up to 1.9 mm/s off, most of all where the measured one is near zero."}, "notes": ["Spin–orbit coupling is left out, which can move the gradients at and beside Au and Sn. In our tests it moved some heavy elements' by next to nothing, and Bi's in Bi₂Se₃ by over half.", "Where the asymmetry is near 1, the signs and Vzz's axis say little."], "structure": {"cell": {"a": 4.753, "b": 3.078, "c": 15.166}, "sites": [["Ag", "2a", 0, 0, 0], ["Ag", "2a", 0, 0, 0.3266], ["Ag", "2b", 0.5, 0, 0.1153], ["Ag", "2b", 0.5, 0, 0.7746], ["Au", "2a", 0, 0, 0.665], ["Sn", "2b", 0.5, 0, 0.4439]], "relaxed_in": "r²SCAN", "starting_structure": "a calculated one from the Alexandria database"}, "values": {"sites": {"Au": {"isomer_shift_mm_per_s": null, "quadrupole_splitting_mm_per_s": 0.3, "Vzz_1e21_V_per_m2": 2.44, "asymmetry": 0.97, "Vzz_axis": "along c"}}}, "ground_state": {"method": "r²SCAN", "program": "dft", "energy_above_hull_meV_per_atom": 66, "magnetic_order": "none"}, "notes_on_the_results": {"notes": ["The parameters are for atoms at rest. Velocities are for the γ ray of 77.3 keV. The splitting has the sign of eQVzz, for the ground level's tabulated quadrupole moment Q of +547 mb (Stone, IAEA, INDC(NDS)-0833, 2021).", "At Au the isomer shift comes out as +0.92 mm/s.", "At Au, a coarser mesh of k-points changes the quadrupole splitting by 0.01 mm/s.", "By Löwdin's projections in the DFT code, Au's d orbitals hold 9.81 electrons, and dxy + dx²−y² − (dxz + dyz)/2 − dz² is 0.00, with z along the axis of Vzz. These counts move charge from anions to cations, so they compare only between sites with like neighbours, and to about 0.03 electron. A positive imbalance makes Vzz more positive, but uneven p orbitals, which aren't counted, often outweigh it.", "The isomer shift is against a source in Pt, from the density at the nucleus by a straight line that is fitted to the measured shifts of 12 sites. It misses those by nearly a fifth of their range, so the shift isn't given as a value."]}, "run_times": {"this_property": ["r²SCAN single point with electric field gradients (6 atoms, 3,520 k-points): 3.6 min on 4 vCPUs (Intel Xeon).", "r²SCAN single point with electric field gradients on a coarser k-mesh as a check (6 atoms, 1,620 k-points): 39 s on 4 vCPUs (Intel Xeon).", "r²SCAN single point (6 atoms, 972 k-points): 54 s on 4 vCPUs (AMD EPYC).", "Together these used 21 vCPU-minutes."]}}